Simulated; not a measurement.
{"formula": "RbCdInP2", "space_group": "C2/m", "property": "relaxed structure and formation energy", "method": {"name": "r²SCAN+rVV10", "program": "dft"}, "notes": ["A learned potential took the relaxation's first steps, and DFT finished it. No distortion of lower symmetry was looked for, except any that an order of spins or orbitals brings, so the crystal may be unstable against one.", "The hull is built from a list of measured and predicted phases of these elements, in the same method. Most of those were relaxed by a learned potential and then loosely by DFT, which in a few left the potential's cell as it was.", "A label such as P1 counts that element's sites, in the structure's order.", "The formation energy is relative to bcc Rb, hcp Cd, fcc In and black P (measured enthalpies usually start from red P or else from white P, which lies higher)."], "caution": "Some of these results are doubtful; see the notes after them.", "values": {"formation_energy_eV_per_atom": -0.368, "energy_above_hull_meV_per_atom": 77, "cohesive_energy_eV_per_atom": 2.75, "band_gap_eV": 0.82, "gap_is_direct": false, "least_direct_gap_eV": 0.85, "density_g_per_cm3": 4.31, "volume_Å3_per_atom": 28.86, "magnetic_order": "none", "dimensions_of_bonding": 3, "is_polar": false, "nearest_neighbours_Å": {"In–P": 2.54, "Cd–P": 2.58, "Rb–P": 3.38}, "neighbours": {"Rb": "6 P at 3.38 to 3.90 Å and 2 Cd at 3.82 Å [distorted RbP₆ trigonal prism; 1 more P at 4.55 Å]", "Cd": "4 P (2 at 2.58, 1 at 2.63 and 1 at 2.69 Å) and 2 In at 3.16 Å [CdP₄ tetrahedron, angles 100 to 118°]", "In": "4 P (1 at 2.54, 2 at 2.59 and 1 at 2.92 Å) and 2 Cd at 3.16 Å [InP₄, with angles of 92, 103, 113 and 120°]", "P1": "2 In at 2.59 Å, 1 Cd at 2.63 Å and 4 Rb (1 at 3.38, 2 at 3.71 and 1 at 3.90 Å)", "P2": "2 In at 2.54 and 2.92 Å, 3 Cd (2 at 2.58 and 1 at 2.69 Å) and 2 Rb at 3.51 Å"}, "shortest_distances_of_other_pairs_Å": {"Cd–Cd": 3.38, "In–In": 3.8}, "lowest_mixture_of_other_formulas": [{"formula": "RbCdP", "space_group": "P4/nmm", "share_of_atoms": 0.6, "formation_energy_eV_per_atom": -0.465, "structure_is_from": "Alexandria"}, {"formula": "InP", "space_group": "F-43m", "share_of_atoms": 0.4, "formation_energy_eV_per_atom": -0.353, "structure_is_from": "the Materials Project"}], "energy_above_that_mixture_meV_per_atom": 53}, "structure": {"cell": {"a": 13.807, "b": 4.305, "c": 9.829, "beta": 98.97}, "sites": [["Rb", "4i", 0.1599, 0, 0.1625], ["Cd", "4i", 0.1784, 0, 0.572], ["In", "4i", 0.4527, 0, 0.3079], ["P", "4i", 0.1195, 0, 0.8142], ["P", "4i", 0.3726, 0, 0.5657]], "relaxed_in": "r²SCAN+rVV10", "before_relaxation": {"source": "a calculated one from the Alexandria database", "space_group": "C2/m", "cell": {"a": 14.08, "b": 4.364, "c": 9.933, "beta": 99.29}, "sites": [["Rb", "4i", 0.1599, 0, 0.162], ["Cd", "4i", 0.178, 0, 0.5716], ["In", "4i", 0.4534, 0, 0.3093], ["P", "4i", 0.119, 0, 0.8124], ["P", "4i", 0.3721, 0, 0.5658]]}}, "notes_on_the_results": {"notes": ["Through its 4 P, Cd shares edges with 2 Cd and 2 In, and corners with 2 Cd (Cd–P–Cd 113°) and 4 In. Through its 4 P, In shares edges with 2 Cd and 1 In, and corners with 4 Cd and 2 In (In–P–In 113°). That count leaves out Rb.", "The crystal lies 77 meV per atom above another structure of this formula, one from our own calculations in space group C2/m too but with its atoms arranged differently. That structure has a formation energy of −0.445 eV per atom and 26.7 Å³ per atom, and is listed with 10 atoms in its primitive cell. On its own mesh of k-points, that structure's gap is 0.8 eV in r²SCAN+rVV10 (a full calculation, which looks between those k-points, may find it up to 1 eV narrower, or closed).", "No moments survive from a start with parallel spins.", "The band gap is indirect, from the zone-boundary point k = (0, 0, 0.5) to Γ. The least direct gap lies at Γ. Here k is in the reciprocal axes of the conventional cell.", "At its size, the gap in r²SCAN+rVV10 is typically 20 to 40% too narrow, by our tests, and can be under half the real one."], "on_the_method": {"known_error": "On compounds with a large volume per atom in our tests, it missed measured formation enthalpies by 0.06 eV per atom and volumes by 1.7% on average. Its competing phases and elements may have used any of our builds. Put on one zero, their energies agreed within 0.13 meV per atom in nine of ten, but about one magnetic run in fifty ended in another state."}}, "run_times": {"relaxation_and_ground_state": ["The learned potential PET-MAD, first guess at the structure, which DFT may not use (10 atoms): 13 s on 4 vCPUs (AMD EPYC).", "r²SCAN+rVV10 single point (10 atoms, 36 k-points, spin-polarised): 23 s on 4 vCPUs (Intel Xeon).", "r²SCAN+rVV10 single point, 2 runs (10 atoms): 9 s (144 k-points) and 13 s (192 k-points) on 16 vCPUs (Intel Xeon).", "r²SCAN+rVV10 relaxation (10 atoms, 81 k-points, 6 steps): 10 s on 16 vCPUs (AMD EPYC).", "r²SCAN+rVV10 single point with band energies (10 atoms, 96 k-points, bands at 140 k-points): 26 s on 16 vCPUs (Intel Xeon).", "r²SCAN+rVV10 single point with band energies (10 atoms, 96 k-points, bands at 10 k-points): 25 s on 4 vCPUs (Intel Xeon).", "Together these used 20 vCPU-minutes."]}}